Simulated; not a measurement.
{"formula": "V5Mo4Re", "space_group": "P4/mmm", "property": "electric field gradients and quadrupole couplings", "method": {"name": "r²SCAN", "program": "dft", "known_error": "In our tests on 74 crystals, 83 quadrupole couplings of various elements lay typically 10% from the measured ones, and within 25% four times in five, though small ones can be far off."}, "notes": ["The gradients are for atoms at rest. Vzz is the tensor's principal value of largest size. A coupling is the size of eQVzz/h, for the isotope's tabulated quadrupole moment Q (Stone, IAEA, INDC(NDS)-0833, 2021). A site's number counts its element's sites in the structure's order. The gradients are calculated with harder PAW data than usual, which can change the gradients at elements other than Re by about a tenth.", "Spin–orbit coupling is left out, which can move the gradients at and beside Re. In our tests it moved some heavy elements' by next to nothing, and Bi's in Bi₂Se₃ by over half."], "caution": "Some of these results are doubtful; see the notes after them.", "values": {"sites": {"V1": {"Vzz_1e21_V_per_m2": 0.11, "asymmetry": 0.0, "isotope": "51V", "quadrupole_coupling_size_MHz": 0.14, "highest_NQR_line_MHz": 0.03}, "V2": {"Vzz_1e21_V_per_m2": 0.15, "asymmetry": 0.0, "isotope": "51V", "quadrupole_coupling_size_MHz": 0.183, "highest_NQR_line_MHz": 0.039}, "V3": {"Vzz_1e21_V_per_m2": -0.12, "asymmetry": 0.0, "isotope": "51V", "quadrupole_coupling_size_MHz": 0.149, "highest_NQR_line_MHz": 0.032}, "Mo1": {"Vzz_1e21_V_per_m2": null}, "Mo2": {"Vzz_1e21_V_per_m2": 0.66, "asymmetry": 0.0, "isotope": "95Mo", "quadrupole_coupling_size_MHz": 0.353, "highest_NQR_line_MHz": 0.106}, "Re": {"Vzz_1e21_V_per_m2": -4.21, "asymmetry": 0.0, "Vzz_axis": "along c", "isotope": "187Re", "quadrupole_coupling_size_MHz": 198, "highest_NQR_line_MHz": 59.3}}}, "structure": {"cell": {"a": 3.047, "c": 15.272}, "sites": [["V", "1a", 0, 0, 0], ["V", "2g", 0, 0, 0.2011], ["V", "2g", 0, 0, 0.4018], ["Mo", "2h", 0.5, 0.5, 0.1005], ["Mo", "2h", 0.5, 0.5, 0.3012], ["Re", "1d", 0.5, 0.5, 0.5]], "relaxed_in": "r²SCAN", "starting_structure": "a calculated one from the Alexandria database"}, "ground_state": {"method": "r²SCAN", "program": "dft", "energy_above_hull_meV_per_atom": 9, "magnetic_order": "none"}, "notes_on_the_results": {"notes": ["In 10²¹ V/m², Vzz comes out as −0.37 (asymmetry 0.00) at Mo1. That isn't given as a value, since it changes much with the k-points.", "By Löwdin's projections, Re's d orbitals hold 6.05 electrons, and dxy + dx²−y² − (dxz + dyz)/2 − dz² is −0.03, with z along the axis of Vzz. These counts move charge from anions to cations, so they compare only between sites with like neighbours, and to about 0.03 electron. A positive imbalance makes Vzz more positive, but uneven p orbitals, which aren't counted, often outweigh it.", "At V1, V2, V3 and Mo2, a coarser mesh of k-points may change the gradient by up to a quarter, or by 0.04 × 10²¹ V/m² where it is small."]}, "run_times": {"this_property": ["r²SCAN single point with electric field gradients (10 atoms, 2,888 k-points, 800 eV cutoff): 52 s on 16 vCPUs (Intel Xeon).", "r²SCAN single point with electric field gradients (10 atoms, 1,350 k-points, 800 eV cutoff): 55 s on 4 vCPUs (AMD EPYC).", "r²SCAN single point (10 atoms, 676 k-points): 14 s on 4 vCPUs (AMD EPYC).", "Together these used 18 vCPU-minutes."]}}